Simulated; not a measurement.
{"formula": "LaPd4Al8", "space_group": "I4/mmm", "property": "plasma frequency and Fermi velocity", "method": {"name": "r²SCAN", "program": "The DFT code and BoltzTraP2 26.3.1", "known_error": "In our tests on 28 metals, its plasma frequencies missed the measured ones by 13% in the median and were mostly too high, most of all in the magnets Fe and FeSn, at 1.7 and 2.6 times the measured."}, "notes": ["BoltzTraP2 interpolated the bands from 714 irreducible k-points. The sums over the Fermi surface are at 300 K, without spin–orbit coupling. The plasma frequency is Drude's, unscreened. All electrons are taken to have one mean free path λ, which isn't calculated. Correlations that make electrons heavier are left out."], "structure": {"cell": {"a": 8.914, "c": 5.4}, "sites": [["La", "2a", 0, 0, 0], ["Pd", "8f", 0.25, 0.25, 0.25], ["Al", "8i", 0.3504, 0, 0], ["Al", "8j", 0.2753, 0.5, 0]], "relaxed_in": "r²SCAN", "starting_structure": "a calculated one from the Alexandria database"}, "values": {"plasma_frequency_eV": 4.48, "rms_fermi_velocity_1e5_m_per_s": 6.37, "resistivity_times_mean_free_path_1e-16_ohm_m2": 17.6, "lowest_plasma_frequency_eV": 4.13, "highest_plasma_frequency_eV": 4.64, "resistivity_times_mean_free_path_along_best_axis_1e-16_ohm_m2": 17.0, "resistivity_times_mean_free_path_along_worst_axis_1e-16_ohm_m2": 18.9}, "ground_state": {"method": "r²SCAN", "program": "dft", "energy_above_hull_meV_per_atom": 37, "magnetic_order": "none"}, "notes_on_the_results": {"notes": ["The plasma frequency is 4.64 eV in the ab plane and 4.13 along c, with a root mean square of 4.48. On their own k-mesh, these sums have 0.31 states per eV and atom at the Fermi level.", "The resistivity times λ is 17.0 × 10⁻¹⁶ Ω m² in the ab plane and 18.9 along c, with a harmonic mean of 17.6."]}, "run_times": {"this_property": ["r²SCAN single point with band energies (13 atoms, 256 k-points, bands at 46 k-points): 14 s on 4 vCPUs (AMD EPYC).", "r²SCAN single point with band energies, 6 runs (13 atoms, 256 k-points): from 8 s (bands at 120 k-points) to 20 s (bands at 714 k-points) on 16 vCPUs (AMD EPYC), summing to 77 s.", "BoltzTraP2, band interpolation and Boltzmann transport, 4 runs (13 atoms, 6 bands): from 6 s (265 irreducible k-points) to 8 s (714 irreducible k-points) on 4 vCPUs (AMD EPYC), summing to 29 s.", "Together these used 23 vCPU-minutes."]}}